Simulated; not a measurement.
{"formula": "FePt6Sn", "space_group": "P4/mmm", "property": "Bader charges", "method": {"name": "r²SCAN, with Bader's analysis of the density", "program": "our DFT code", "known_error": "In our tests on over 100 crystals, our DFT code's and VASP's mean charges of an element differed by 0.01 e in the median, and by about 0.3 e at most, in perchlorates, where our DFT code's match a calculation with all the electrons."}, "notes": ["Sites are numbered by element in the order of the structure's list, and are given only where an element's atoms differ by 0.05 e or more.", "A Bader charge is not an oxidation state: in a salt it's usually smaller, and in an alloy it also counts how the atoms share the space.", "Our own script averages the atoms' charges, and gives any maximum of the density on a bond between two like atoms of a non-metal or metalloid to those atoms.", "Electrons between the atoms, as in an electride, count as an atom's unless the density has a maximum there.", "The values leave out spin–orbit coupling.", "The remaining notes are on the crystal's structure and ground state.", "r²SCAN puts the magnetic metals Cr, Fe and Co too low in energy beside many of their compounds, so one that has been made can seem unstable, most of all where that element is among its competing phases.", "r²SCAN can give a metal moments that are too large, or that the real one lacks, and can choose the wrong order."], "structure": {"cell": {"a": 3.948, "c": 7.952}, "sites": [["Fe", "1a", 0, 0, 0], ["Pt", "1c", 0.5, 0.5, 0], ["Pt", "1d", 0.5, 0.5, 0.5], ["Pt", "4i", 0, 0.5, 0.2387], ["Sn", "1b", 0, 0, 0.5]], "relaxed_in": "r²SCAN", "starting_structure": "a calculated one from the Alexandria database"}, "values": {"mean_charges_e": {"Fe": 1.08, "Pt": -0.38, "Sn": 1.22}, "charges_of_unlike_sites_e": {"Pt1": -0.29, "Pt2": -0.49, "Pt3": -0.38}, "mean_basin_volumes_Å3": {"Fe": 9.6, "Pt": 16.8, "Sn": 13.5}}, "ground_state": {"method": "r²SCAN", "program": "our DFT code", "energy_above_hull_meV_per_atom": 8, "magnetic_order": "antiferromagnetic"}, "run_times": {"this_property": ["Our DFT code, r²SCAN single point with Bader charges (16 atoms, 350 k-points, spin-polarised): 43 s on 16 vCPUs (AMD EPYC)."]}}